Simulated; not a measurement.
{"formula": "Mg14CoMnO16", "space_group": "Pmmm", "property": "altermagnetism and spin splitting", "method": {"name": "r²SCAN+U (U = 2.3 eV on Co and 1.7 eV on Mn)", "program": "dft", "known_error": "Its classing of a given order agreed with a second analysis for all 137 antiferromagnets in our tests, so it is as sure as the calculated order and structure."}, "notes": ["In the calculated order, spins are opposed in all of the Co–Mn pairs at 4.22 Å and in all of the Co–Co pairs at 4.23 Å. The real crystal's pattern can be another.", "The remaining notes are on the crystal's structure and ground state.", "In our tests on oxides, the gap in r²SCAN with a U missed measured ones by 0.5 eV on average, and was about as often too wide as too narrow.", "r²SCAN+U can choose the wrong magnetic order, or give one to a crystal that really has none."], "caution": "The crystal's structure or ground state is in some doubt; see the notes after the results.", "structure": {"cell": {"a": 4.226, "b": 8.458, "c": 8.45}, "sites": [["Mg", "1a", 0, 0, 0], ["Mg", "1c", 0, 0, 0.5], ["Mg", "2o", 0.5, 0.2501, 0], ["Mg", "2p", 0.5, 0.248, 0.5], ["Mg", "2s", 0.5, 0, 0.2496], ["Mg", "2t", 0.5, 0.5, 0.2477], ["Mg", "4u", 0, 0.2489, 0.2486], ["Co", "1e", 0, 0.5, 0], ["Mn", "1g", 0, 0.5, 0.5], ["O", "1b", 0.5, 0, 0], ["O", "1d", 0.5, 0, 0.5], ["O", "1f", 0.5, 0.5, 0], ["O", "1h", 0.5, 0.5, 0.5], ["O", "2m", 0, 0.2454, 0], ["O", "2n", 0, 0.2427, 0.5], ["O", "2q", 0, 0, 0.2493], ["O", "2r", 0, 0.5, 0.2456], ["O", "4v", 0.5, 0.2509, 0.25]], "relaxed_in": "r²SCAN+U (U = 2.3 eV on Co and 1.7 eV on Mn)", "starting_structure": "a calculated one from the Materials Project"}, "values": {"is_altermagnet": false, "largest_spin_moment_within_a_sphere_μB": 4.13}, "ground_state": {"method": "r²SCAN+U", "program": "dft", "energy_above_hull_meV_per_atom": 8, "magnetic_order": "antiferromagnetic"}, "notes_on_the_results": {"notes": ["It isn't an altermagnet, since a translation takes one spin's atoms to the other's, which makes the two spins' bands the same at every k-point. None of the orders that were searched is one.", "The remaining notes are on the crystal's structure and ground state.", "The lowest calculated mixture of competing phases rests on the fitted energy of Co, with which that metal's compounds are usually off by 0.1 eV for each of its atoms, and seldom by over 0.3. Alloys and other metal-rich compounds of Co are left out in r²SCAN+U, and one of them might lower the mixture."]}}